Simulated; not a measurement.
{"formula": "Ag6Mn3Cl14", "space_group": "P3", "property": "relaxed structure and formation energy", "method": {"name": "r²SCAN+U (U = 1.7 eV on Mn)", "program": "dft", "known_error": "On oxides and halides with a U in our tests, it missed measured formation enthalpies by 0.03 eV per atom and volumes by 1% on average. Its competing phases and elements may have used any of our builds. Put on one zero, their energies agreed within 0.13 meV per atom in nine of ten, but about one magnetic run in fifty ended in another state."}, "notes": ["A learned potential took the relaxation's first steps, and DFT finished it. No distortion of lower symmetry was looked for, except any that an order of spins or orbitals brings, so the crystal may be unstable against one.", "The hull is built from a list of measured and predicted phases of these elements, in the same method. Most of those were relaxed by a learned potential and then loosely by DFT, which in a few left the potential's cell as it was.", "The energies of the metals with a U, and of O₂, F₂ and Cl₂, each have a shift that is fitted to measured formation enthalpies.", "The states at the Fermi level are averaged over about 0.1 eV.", "A label such as Ag1 counts that element's sites, in the structure's order.", "The formation energy is relative to fcc Ag, Mn's fitted energy and Cl₂'s fitted energy.", "Our list of phases has no other structure of this formula, so none was compared.", "r²SCAN+U can choose the wrong magnetic order, or give one to a crystal that really has none."], "caution": "Some of these results are doubtful; see the notes after them.", "structure": {"cell": {"a": 10.075, "c": 6.294}, "sites": [["Ag", "3d", 0.0524, 0.4595, 0], ["Ag", "3d", 0.2616, 0.2094, 0.5027], ["Mn", "1a", 0, 0, 0.0825], ["Mn", "1b", "1/3", "2/3", 0.5855], ["Mn", "1c", "2/3", "1/3", 0.5102], ["Cl", "1a", 0, 0, 0.7082], ["Cl", "1b", "1/3", "2/3", 0.2147], ["Cl", "3d", 0.065, 0.2372, 0.2488], ["Cl", "3d", 0.168, 0.7372, 0.7637], ["Cl", "3d", 0.437, 0.1643, 0.744], ["Cl", "3d", 0.493, 0.3882, 0.2756]], "relaxed_in": "r²SCAN+U (U = 1.7 eV on Mn)", "before_relaxation": {"source": "a calculated one from the Alexandria database", "space_group": "P3", "cell": {"a": 10.24, "c": 6.3}, "sites": [["Ag", "3d", 0.0472, 0.4599, 0], ["Ag", "3d", 0.2452, 0.2189, 0.4881], ["Mn", "1a", 0, 0, 0.0753], ["Mn", "1b", "1/3", "2/3", 0.5996], ["Mn", "1c", "2/3", "1/3", 0.5046], ["Cl", "1a", 0, 0, 0.7038], ["Cl", "1b", "1/3", "2/3", 0.2324], ["Cl", "3d", 0.0366, 0.2284, 0.2214], ["Cl", "3d", 0.1523, 0.7145, 0.7648], ["Cl", "3d", 0.4624, 0.177, 0.7142], ["Cl", "3d", 0.5086, 0.3777, 0.2867]]}}, "values": {"formation_energy_eV_per_atom": -0.968, "energy_above_hull_meV_per_atom": 45, "band_gap_eV": 0.0, "states_at_fermi_level_per_eV_per_atom": 0.29, "unenhanced_sommerfeld_coefficient_mJ_per_K2_per_mol_of_atoms": 0.68, "density_g_per_cm3": 3.93, "volume_Å3_per_atom": 24.06, "magnetic_order": "ferromagnetic", "kind_of_order_is_decided_in_this_method": true, "net_moment_μB_per_formula_unit": 13.0, "dimensions_of_bonding": 3, "is_polar": true, "nearest_neighbours_Å": {"Mn–Cl": 2.33, "Ag–Cl": 2.54}, "neighbours": {"Ag1": "6 Cl at 2.55 to 2.88 Å [AgCl₆ octahedron, uneven bonds, angles 76 to 100°]", "Ag2": "6 Cl at 2.54 to 2.92 Å [AgCl₆ octahedron, uneven bonds, angles 79 to 97°]", "Mn1 and Mn2": "4 Cl at 2.33 to 2.39 Å [MnCl₄ tetrahedron, angles 100 to 118°]", "Mn3": "6 Cl at 2.55 Å [MnCl₆ octahedron]", "Cl1, Cl2, Cl3 and Cl4": "1 Mn at 2.33 to 2.39 Å and 3 Ag at 2.67 to 2.92 Å", "Cl5 and Cl6": "2 Ag at 2.54 to 2.61 Å and 1 Mn at 2.55 Å"}, "shortest_distances_of_other_pairs_Å": {"Ag–Mn": 3.58}, "lowest_mixture_of_other_formulas": [{"formula": "Ag3Cl4", "space_group": "P-1", "share_of_atoms": 0.609, "formation_energy_eV_per_atom": -0.613, "structure_is_by_analogy": true}, {"formula": "MnCl2", "space_group": "R-3m", "share_of_atoms": 0.391, "formation_energy_eV_per_atom": -1.637, "structure_is_from": "the Materials Project"}], "energy_above_that_mixture_meV_per_atom": 45}, "notes_on_the_results": {"notes": ["Through its 6 Cl, Ag1 shares edges with 2 Ag and 1 Mn, and corners with 6 Ag (Ag–Cl–Ag 112 to 139°) and 4 Mn. Through its 6 Cl, Ag2 shares edges with 2 Ag and 2 Mn, and corners with 6 Ag (Ag–Cl–Ag 112 to 139°) and 2 Mn. Through their 4 Cl, Mn1 and Mn2 each share edges with 3 Ag, and corners with 6 Ag. Through its 6 Cl, Mn3 shares edges with 3 Ag, and corners with 6 Ag.", "The Mn ions lie on a symmetry axis and, by a rough count from the net moment, may have their d level partly filled. Uniform strains that split it led to no clearly lower state, but no run started from a Jahn–Teller distortion that alternates from ion to ion. So r²SCAN+U could have missed a gap that needs such a distortion, or an order of the orbitals or charges.", "Occupations of the d shells' natural orbitals, out of 1 for each spin, with U = 1.7 eV on Mn: Mn1, majority 1.00 × 2, 0.99 × 3 and minority 0.08 × 2, 0.07, 0.03 × 2; Mn2, majority 1.00 × 2, 0.99 × 3 and minority 0.08 × 2, 0.07, 0.03 × 2; Mn3, majority 1.00 × 3, 0.98 × 2 and minority 0.10 × 2, 0.02 × 3.", "The electrons with a U may settle in several states, and this is the lowest that a search found in this cell.", "Its Fermi level lies about 0.3 eV below a gap of about 2.7 eV, with 2 holes between them for every 23 atoms.", "The crystal comes out as a metal with its U, which suits insulators: a U favours moments, and an order of charges or orbitals that would open a gap can be missed."]}, "run_times": {"relaxation_and_ground_state": ["The learned potential PET-OMat, first guess at the structure, which DFT may not use (23 atoms): 12 s on 4 vCPUs (AMD EPYC).", "r²SCAN+U single point, 8 runs (23 atoms, spin-polarised): from 24 s (9 k-points, light settings) to 1.9 min (24 k-points) on 4 vCPUs (Intel Xeon), summing to 10 min.", "r²SCAN+U single point, 25 runs (spin-polarised): from 19 s (23 atoms, 48 k-points, light settings) to 98 s (23 atoms, 162 k-points) on 16 vCPUs, summing to 16 min.", "r²SCAN+U search for the lowest filling of the orbitals, 2 runs (23 atoms, 9 k-points, spin-polarised, light settings): 43 s to 12 min each on 4 vCPUs (Intel Xeon).", "r²SCAN+U relaxation, 2 runs (23 atoms, spin-polarised): 89 s (72 k-points, 3 steps) and 94 s (36 k-points, 9 steps) on 16 vCPUs (Intel Xeon).", "r²SCAN+U single point with band energies, 2 runs (23 atoms, 162 k-points, spin-polarised): 53 s (bands at 48 k-points) and 2.2 min (bands at 74 k-points) on 16 vCPUs.", "Together these used 7.4 vCPU-hours."]}}